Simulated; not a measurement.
{"formula": "SrGaF5", "space_group": "C2/c", "property": "Seebeck coefficient against doping and temperature", "of": {"carriers": "holes"}, "method": {"name": "Boltzmann equation at a constant relaxation time, on HSE06's bands with spin–orbit coupling, as our own script fitted them to its levels and r²SCAN's", "program": "The DFT code and BoltzTraP2 26.3.1", "known_error": "In our only tests with gaps over 1 eV in r²SCAN, on three oxides and TiCoSb, whose gaps reach 2.2 eV, it fell short of all 14 measured coefficients, typically by a third."}, "notes": ["BoltzTraP2 interpolated the bands from 120 k-points that symmetry leaves distinct, and misses further points near the edges by about 1 meV.", "Each mass is that of one parabolic band with as many holes and the same conductivity or Seebeck coefficient.", "The values without an axis are for grains of all orientations side by side. In so low a symmetry the axes are the conductivity's principal ones, which are found anew at each doping and temperature.", "While one sign of carrier conducts, the coefficient depends on how the relaxation time changes with energy, and not on its length. The second set of values has scattering in proportion to the density of states, which in doped crystals missed measurements by more, nearly always falling short, and sometimes had the wrong sign.", "Doping only moves the Fermi level in the static crystal's bands, which is crude at 10²¹ per cm³. Phonon drag and polarons are left out, and whether the crystal can be so doped or so heated isn't calculated.", "The remaining notes are on the crystal's structure and ground state.", "The gap of a halide in r²SCAN is typically 25 to 35% too narrow, by our tests."], "caution": "Some of these results are doubtful; see the notes after them.", "values": {"net_doping_per_cm3": [1e+18, 1e+19, 1e+20, 1e+21], "seebeck_coefficient_microvolt_per_K": {"300 K": [814, 615, 417, 223], "600 K": [874, 675, 477, 279], "900 K": [904, 705, 507, 308]}, "seebeck_coefficient_with_scattering_by_density_of_states_microvolt_per_K": {"300 K": [747, 549, 352, 172], "600 K": [854, 656, 458, 264], "900 K": [899, 701, 503, 306]}, "seebeck_coefficient_by_axis_microvolt_per_K": {"best conducting": {"300 K": [819, 620, 422, 225], "600 K": [860, 662, 463, 264], "900 K": [886, 688, 490, 290]}, "second": {"300 K": [794, 596, 398, 204], "600 K": [856, 658, 459, 261], "900 K": [958, 760, 562, 362]}, "third": {"300 K": [839, 641, 444, 259], "600 K": [940, 741, 543, 346], "900 K": [885, 687, 489, 290]}}, "conductivity_over_relaxation_time_1e18_per_ohm_m_s": {"300 K": [0.0018, 0.018, 0.18, 1.7], "600 K": [0.0012, 0.012, 0.12, 1.2], "900 K": [0.00096, 0.0096, 0.096, 0.93]}, "conductivity_over_relaxation_time_by_axis_1e18_per_ohm_m_s": {"best conducting": {"300 K": [0.0031, 0.031, 0.31, 2.9], "600 K": [0.002, 0.02, 0.2, 1.9], "900 K": [0.0015, 0.015, 0.15, 1.4]}, "second": {"300 K": [0.0017, 0.017, 0.16, 1.5], "600 K": [0.00096, 0.0096, 0.096, 0.91], "900 K": [0.0007, 0.007, 0.07, 0.71]}, "third": {"300 K": [0.00065, 0.0064, 0.064, 0.59], "600 K": [0.00066, 0.0066, 0.066, 0.67], "900 K": [0.0007, 0.007, 0.07, 0.67]}}, "fermi_level_below_the_valence_band_top_eV": {"300 K": [-0.19, -0.13, -0.07, 0.0], "600 K": [-0.43, -0.31, -0.19, -0.07], "900 K": [-0.69, -0.51, -0.33, -0.15]}, "conductivity_mass_in_electron_masses": {"300 K": [16, 16, 16, 17], "600 K": [23, 23, 23, 24], "900 K": [29, 29, 29, 30]}, "seebeck_mass_in_electron_masses": {"300 K": [12, 12, 12, 12], "600 K": [9.5, 9.5, 9.5, 9.3], "900 K": [8.0, 8.0, 8.0, 7.8]}, "highest_power_factor_over_relaxation_time_1e10_W_per_m_K2_s": {"300 K": 8.3, "600 K": 9.1, "900 K": 8.9}, "doping_at_that_power_factor_per_cm3": {"300 K": 1e+21, "600 K": 1e+21, "900 K": 1e+21}, "seebeck_coefficient_at_that_power_factor_microvolt_per_K": {"300 K": 223, "600 K": 279, "900 K": 308}, "gap_of_these_bands_eV": 8.35}, "structure": {"cell": {"a": 9.259, "b": 6.655, "c": 7.779, "beta": 114.99}, "sites": [["Sr", "4e", 0, 0.4532, 0.25], ["Ga", "4a", 0, 0, 0], ["F", "4e", 0, 0.0619, 0.25], ["F", "8f", 0.0122, 0.2818, 0.9731], ["F", "8f", 0.2177, 0.0185, 0.6116]], "relaxed_in": "r²SCAN", "starting_structure": "a calculated one from the Open Quantum Materials Database"}, "ground_state": {"method": "r²SCAN", "program": "dft", "energy_above_hull_meV_per_atom": 34, "magnetic_order": "none"}, "notes_on_the_results": {"notes": ["The holes are so heavy that they may hop rather than move in bands, which the calculation assumes.", "The bands are r²SCAN's, corrected by a fit to HSE06's own levels at 39 k-points. Near the edges the fit misses a point that is left out of it by about 5 meV, on average.", "The bands have a gap of 8.35 eV, against a gap of 6.88 eV in r²SCAN with spin–orbit coupling.", "Within 0.3 eV of their top, the valence bands have maxima at Γ (one valley), at the zone-boundary point k = (0, 0, 0.5) (one valley, 0.04 eV lower), at Γ (one valley, 0.12 eV lower), at the zone-boundary point k = (1, 0, −0.5) (one valley, 0.26 eV lower) and further off at other points. Here k is in the reciprocal axes of the conventional cell. Valleys with a barrier of under 15 meV between them count as one.", "The highest power factor is sought among the dopings of 10¹⁷ to 10²¹ per cm³ that give the coefficient the carriers' own sign, and leave the Fermi level within 0.5 eV of the gap. At 300, 600 and 900 K it is still rising at one of those limits.", "The remaining notes are on the crystal's structure and ground state.", "The crystal lies 34 meV per atom above another structure of this formula, one built by analogy with a form of SrAlF₅, in space group P2_1/c."]}, "run_times": {"this_property": ["r²SCAN+SOC single point with band energies, 5 runs (14 atoms, 48 k-points): from 9 s (bands at 5 k-points) to 88 s (bands at 66 k-points) on 16 vCPUs (Intel Xeon), summing to 2.5 min.", "Gaussian-process model of a hybrid's correction to the bands, 3 runs: 1 s each on 4 vCPUs (AMD EPYC), summing to 3 s.", "HSE06+SOC single point with band energies, 2 runs (14 atoms, 18 k-points, light settings): 83 s (bands at 13 k-points) and 3.0 min (bands at 18 k-points) on 16 vCPUs (Intel Xeon).", "BoltzTraP2, band interpolation and Boltzmann transport (14 atoms, 17 bands, 120 irreducible k-points): 6 s on 4 vCPUs (AMD EPYC).", "BoltzTraP2, band interpolation and search for valleys (14 atoms, 17 bands, 120 irreducible k-points): 3 s on 4 vCPUs (AMD EPYC).", "Together these used 1.8 vCPU-hours."]}}